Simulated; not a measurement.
{"material": "amorphous Si₇₁La₂₀B₉ oxynitride with 11% N", "family": "silicate glasses and oxynitrides", "design": {"base": "Si", "second": "La", "second_percent": 20, "third": "B", "third_percent": 9, "fourth": null, "fourth_percent": 0, "nitrogen": 11}, "nominal_atomic_percent": {"B": 3.26, "La": 7.25, "N": 7.01, "O": 56.73, "Si": 25.74}, "method": "One cell of this glass, which learned potentials quenched from the melt and DFT then relaxed. One cell's values scatter about the glass's. Springs kept the hot anions from pairing. So fast a quench leaves more disorder than a real glass has, and the composition may really crystallise or unmix. VASP then calculated the cells in r²SCAN+rVV10 at one k-point, without spin. A cell counts as relaxed if no force is over 0.15 eV/Å. A learned potential proposes how the ions follow a strain or a field, and directions in which it slides are pinned. That can leave one cell's modulus a fifth too high. The moduli are Voigt's averages, an upper bound. Neighbours are counted within 1.32 times the cation's usual distance to its three nearest anions, and their means are over the cations. The mean bond length averages each kind of bond's median. The formation energy is from the elements' crystals and molecules, whose runs had their own cutoff and k-meshes, with no correction. The electrons' responses are plain r²SCAN's. The spectrum is of independent electrons on a finer mesh, with the empty bands raised by HSE06's shift. Tauc's line is fitted where α is 30,000 to 200,000 per cm, and no gap is given where it ends well below the cells' lowest transitions. The index is at 633 nm, from ε∞ in a finite field, with that spectrum's dispersion.", "check_against_measurements": {"summary": "Against measurements on dense films and bulk glasses of oxides and oxynitrides, this method's mean error, and its root-mean-square error in a change, were: density 1% low and 5% (45 cases); Young's modulus 18% low and 21% (29 cases); index 1% high and 3% (34 cases); dielectric constant κ 3% low and 37% (76 cases); Tauc gap 13% low and 23% (31 cases, and 1 with no value). Over amorphous materials of all sorts, they were 1% high and 2% for 50 bond lengths, and 1% high and 13% for 53 coordination numbers. No formation energy or thermal conductivity was compared.", "properties": {"density": {"bar": "met", "least_change_taken_as_resolved": "12%"}, "Young's modulus": {"bar": "missed, with an error in a change of 21% (23% among films), against a bar of 11% and 64% for predicting no change", "least_change_taken_as_resolved": "26%"}, "refractive index": {"bar": "missed, with an error in a change of 4.1% among films, against a bar of 3.5% and 19% for predicting no change", "least_change_taken_as_resolved": "7%"}, "dielectric constant κ": {"bar": "missed, with an error in a change of 37% (45% among films), against a bar of 15% and 90% for predicting no change", "least_change_taken_as_resolved": "57%"}, "Tauc gap": {"bar": "missed, with an error in a change of 23%, against a bar of 9% and 39% for predicting no change", "least_change_taken_as_resolved": "26%"}, "mean bond length": {"bar": "missed, with an error in a change of 2.7% among films, against a bar of 2% and 22% for predicting no change", "least_change_taken_as_resolved": "4%"}, "mean coordination number": {"bar": "missed, with an error in a change of 13% (15% among films), against a bar of 10% and 69% for predicting no change", "least_change_taken_as_resolved": "17%"}}}, "caution": "Some of these results are doubtful; see the notes after them.", "atoms_in_the_cell": {"B": 3, "La": 8, "N": 7, "O": 58, "Si": 26}, "density_g_per_cm3": 3.469, "youngs_modulus_gpa": 76.256, "mean_coordination": 4.459, "mean_bond_length_angstrom": 1.903, "formation_energy_ev_per_atom": -2.891, "static_dielectric_constant": 8.738, "refractive_index": 1.689, "tauc_gap_ev": 6.276, "bulk_modulus_gpa": 58.206, "shear_modulus_gpa": 29.749, "electronic_dielectric_constant": 2.809, "hse06_gap_between_levels_at_gamma_ev": 5.359, "failures": [], "structure_from_the_learned_potential": {"cubic_cell_side_angstrom": 11.152, "positions_angstrom": {"B": [[4.362, 3.013, 5.591], [10.834, 1.097, 6.108], [8.18, 9.006, 7.25]], "La": [[0.932, 4.471, 5.102], [8.697, 3.083, 7.294], [8.885, 10.189, 10.138], [9.564, 0.878, 2.863], [8.885, 5.775, 10.542], [5.449, 7.663, 4.893], [3.036, 8.269, 7.969], [1.504, 10.757, 10.929]], "N": [[5.691, 2.715, 5.111], [5.776, 2.814, 0.03], [0.629, 7.482, 1.286], [8.328, 3.226, 1.311], [7.209, 8.088, 6.83], [7.952, 4.201, 4.027], [2.569, 6.028, 11.01]], "O": [[7.694, 5.398, 6.527], [5.591, 8.77, 2.849], [7.823, 10.329, 7.644], [7.467, 6.452, 9.07], [3.607, 5.154, 8.745], [7.33, 7.142, 1.701], [5.486, 5.349, 4.26], [0.255, 6.549, 9.778], [3.209, 2.441, 5.026], [3.176, 1.028, 7.147], [6.658, 9.494, 0.53], [5.976, 3.21, 2.592], [10.877, 10.982, 6.605], [9.433, 1.016, 0.179], [6.939, 0.891, 1.489], [4.385, 4.809, 1.326], [2.474, 10.943, 4.95], [9.713, 1.728, 5.741], [2.963, 10.561, 9.17], [1.169, 1.719, 10.309], [1.105, 5.734, 7.179], [8.247, 6.831, 4.306], [10.385, 3.209, 3.084], [2.529, 11.052, 2.366], [3.099, 6.946, 2.341], [5.461, 6.095, 7.389], [1.01, 8.802, 7.339], [6.816, 1.511, 7.901], [3.637, 2.211, 1.753], [10.59, 10.038, 0.97], [9.421, 7.991, 11.128], [0.2, 11.026, 3.635], [1.176, 4.237, 9.311], [4.563, 11.089, 0.872], [7.601, 1.165, 3.919], [1.916, 8.529, 10.297], [7.958, 2.721, 9.791], [4.939, 0.604, 3.475], [9.554, 8.251, 2.613], [9.31, 5.596, 2.169], [0.914, 1.784, 5.855], [3.72, 8.174, 5.966], [4.114, 3.924, 6.579], [1.657, 8.809, 3.459], [10.318, 3.464, 10.712], [4.599, 1.643, 9.201], [9.983, 4.989, 5.525], [6.628, 0.436, 10.162], [3.177, 3.401, 10.695], [5.95, 3.745, 8.614], [6.131, 0.048, 5.72], [9.87, 5.049, 8.462], [10.627, 2.402, 8.308], [10.89, 10.328, 9.16], [9.527, 8.796, 7.527], [4.994, 7.325, 0.608], [5.143, 10.538, 7.945], [1.023, 6.199, 3.747]], "Si": [[4.287, 3.293, 0.709], [6.127, 11.064, 0.448], [2.423, 1.18, 5.758], [10.379, 8.47, 1.214], [0.236, 5.522, 8.468], [6.762, 2.541, 1.368], [9.067, 4.021, 2.702], [6.177, 2.198, 9.481], [8.514, 5.419, 5.114], [3.806, 6.287, 1.051], [0.256, 2.781, 9.626], [8.588, 6.971, 2.728], [10.926, 9.73, 7.634], [1.323, 7.192, 10.888], [7.04, 6.595, 7.533], [6.235, 3.979, 4.019], [9.018, 2.518, 11.025], [1.657, 10.407, 3.649], [4.865, 4.638, 7.841], [3.953, 0.688, 2.214], [3.941, 0.408, 8.434], [1.567, 7.336, 2.78], [6.128, 1.122, 4.496], [6.477, 0.034, 7.294], [6.078, 8.214, 1.469], [2.671, 4.701, 9.96]]}}, "structure_relaxed_by_dft": {"cubic_cell_side_angstrom": 11.155, "positions_angstrom": {"B": [[4.377, 3.012, 5.599], [10.816, 1.077, 6.129], [8.18, 9.01, 7.271]], "La": [[0.915, 4.467, 5.056], [8.705, 3.104, 7.318], [8.879, 10.228, 10.117], [9.571, 0.866, 2.811], [8.956, 5.837, 10.52], [5.448, 7.62, 4.866], [3.103, 8.365, 7.955], [1.513, 10.749, 10.946]], "N": [[5.689, 2.696, 5.097], [5.762, 2.779, 0.052], [0.642, 7.536, 1.247], [8.329, 3.187, 1.332], [7.213, 8.102, 6.831], [7.939, 4.213, 4.014], [2.558, 6.006, 11.034]], "O": [[7.667, 5.402, 6.518], [5.615, 8.742, 2.831], [7.811, 10.334, 7.682], [7.492, 6.469, 9.066], [3.602, 5.128, 8.764], [7.354, 7.132, 1.662], [5.452, 5.324, 4.251], [0.282, 6.558, 9.748], [3.202, 2.448, 5.05], [3.106, 1.048, 7.178], [6.636, 9.469, 0.483], [5.969, 3.185, 2.59], [10.906, 10.966, 6.628], [9.447, 1.029, 0.136], [6.949, 0.841, 1.461], [4.364, 4.798, 1.373], [2.468, 10.953, 4.969], [9.675, 1.7, 5.805], [2.987, 10.608, 9.211], [1.165, 1.736, 10.396], [1.121, 5.655, 7.15], [8.238, 6.829, 4.289], [10.389, 3.208, 3.094], [2.527, 11.03, 2.386], [3.1, 6.999, 2.318], [5.455, 6.12, 7.419], [1.023, 8.775, 7.373], [6.816, 1.538, 7.906], [3.624, 2.196, 1.791], [10.585, 10.092, 1.013], [9.446, 8.053, 11.101], [0.195, 11.059, 3.666], [1.174, 4.227, 9.334], [4.549, 11.085, 0.869], [7.603, 1.195, 3.859], [1.981, 8.521, 10.262], [7.944, 2.727, 9.809], [4.941, 0.569, 3.481], [9.564, 8.242, 2.598], [9.321, 5.582, 2.155], [0.878, 1.787, 5.847], [3.72, 8.133, 5.94], [4.152, 3.922, 6.59], [1.611, 8.812, 3.477], [10.312, 3.494, 10.727], [4.596, 1.703, 9.178], [9.966, 4.981, 5.529], [6.597, 0.432, 10.136], [3.181, 3.391, 10.73], [5.973, 3.773, 8.639], [6.2, 0.057, 5.711], [9.886, 5.052, 8.461], [10.635, 2.383, 8.346], [10.921, 10.328, 9.188], [9.527, 8.811, 7.577], [5.005, 7.292, 0.587], [5.119, 10.593, 7.911], [1.013, 6.184, 3.678]], "Si": [[4.287, 3.281, 0.748], [6.108, 11.042, 0.419], [2.395, 1.197, 5.766], [10.387, 8.512, 1.206], [0.257, 5.507, 8.45], [6.763, 2.496, 1.384], [9.061, 4.007, 2.704], [6.182, 2.221, 9.493], [8.499, 5.417, 5.11], [3.801, 6.276, 1.055], [0.257, 2.778, 9.666], [8.597, 6.96, 2.708], [10.947, 9.718, 7.662], [1.349, 7.204, 10.865], [7.042, 6.61, 7.533], [6.228, 3.964, 4.015], [9.016, 2.537, 11.032], [1.64, 10.411, 3.669], [4.871, 4.65, 7.86], [3.948, 0.666, 2.226], [3.93, 0.461, 8.44], [1.555, 7.356, 2.75], [6.143, 1.119, 4.475], [6.491, 0.061, 7.296], [6.089, 8.191, 1.438], [2.671, 4.681, 9.986]]}}, "notes_on_the_results": {"known_limit": "Over the 6 cells of amorphous Si₇₁La₂₀B₉ oxynitride with 11% N, 2 of the 20 B atoms have only two neighbours. The learned potential's fast quench often leaves such atoms, so boron's coordination here, and the properties that depend on it, needn't be a real glass's."}, "run_times": ["melt and quench on the learned potential PET-MAD-S 1.6 (with VASP's single points, to correct its pressure), 6 runs (102 atoms): 6,669 to 8,449 s each on 4 vCPUs (AMD EPYC).", "r²SCAN+rVV10 relaxation in VASP, 6 runs (102 atoms): 477 to 2,293 s each on 16 vCPUs (AMD EPYC).", "r²SCAN response to a field in VASP, 4 runs (102 atoms): 1,145 to 2,694 s each on 16 vCPUs (AMD EPYC, Intel Xeon).", "r²SCAN+rVV10 force constants in VASP, 4 runs (102 atoms): 893 to 1,158 s each on 16 vCPUs (AMD EPYC).", "r²SCAN+rVV10 elastic constants in VASP, 6 runs (102 atoms): 1,142 to 1,384 s each on 16 vCPUs (AMD EPYC).", "HSE06 levels in VASP, 4 runs (102 atoms): 236 to 278 s each on 16 vCPUs (AMD EPYC).", "r²SCAN optical spectrum in VASP, 4 runs (102 atoms): 598 to 1,344 s each on 16 vCPUs (AMD EPYC, Intel Xeon).", "r²SCAN response to a field in VASP (again, by damped steps, as the Born charges had missed their sum rule) (102 atoms): 2,436 s on 16 vCPUs (AMD EPYC)."]}